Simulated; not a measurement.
{"formula": "Sr8AuSb5", "space_group": "I-4", "property": "refractive index and optical absorption", "method": {"name": "r²SCAN+rVV10 by independent particles, moved to HSE06's gap, without excitons, local fields, phonons or spin–orbit coupling", "program": "dft", "known_error": "In our tests on 54 crystals with direct gaps over 1.2 eV, it missed the refractive index measured below the gap by 3% on average, while Abbe numbers were about a quarter too high, and absorption near the edge was often only half the measured."}, "notes": ["If p, d or f levels of Au and Sb form a band edge, spin–orbit coupling mixes them, which can brighten a weak or forbidden transition, though not one that parity forbids.", "The onsets share the error of HSE06's gap. In our tests on 150 semiconductors to which it gave 1 to 4 eV, HSE06 missed the measured gap by 0.3 eV on average, and was up to about 1 eV too narrow in ionic ones.", "Coordinates of k are in the reciprocal axes of the conventional cell.", "The remaining notes are on the crystal's structure and ground state.", "Without spin–orbit coupling, a narrow gap in r²SCAN+rVV10 of a compound of Sb, Te, Hg or Tl can be too wide as well as too narrow.", "With spin–orbit coupling a gap in r²SCAN+rVV10 is usually too narrow, so it needn't be nearer the real one than the gap without."], "caution": "Some of these results are doubtful; see the notes after them.", "values": {"refractive_index_at_long_wavelengths": 3.18, "electronic_permittivity": 10.1, "refractive_index_at_589_nm": 3.66, "refractive_index_at_589_nm_by_polarisation": {"across c": 3.64, "along c": 3.71}, "birefringence_at_long_wavelengths": 0.124, "birefringence_at_589_nm": 0.071, "abbe_number": null, "onset_of_direct_absorption_at_1_per_μm_eV": 1.4, "onset_above_band_gap_eV": 0.17, "onset_of_direct_absorption_at_10_per_μm_eV": 1.5, "direct_absorption_at_589_nm_per_μm": 23, "efficiency_of_an_ideal_solar_cell_0.5_μm_thick_by_direct_absorption_percent": 28.3}, "structure": {"cell": {"a": 9.911, "c": 9.913}, "sites": [["Sr", "8g", 0.0721, 0.328, 0.9507], ["Sr", "8g", 0.0756, 0.1824, 0.3136], ["Au", "2a", 0, 0, 0], ["Sb", "2c", 0, 0.5, 0.25], ["Sb", "8g", 0.1309, 0.2505, 0.6319]], "relaxed_in": "r²SCAN+rVV10", "starting_structure": "a guess, made by putting other elements into another crystal's structure, and relaxing or resizing it with learned potentials"}, "ground_state": {"method": "r²SCAN+rVV10", "program": "dft", "energy_above_hull_meV_per_atom": 0, "magnetic_order": "none"}, "notes_on_the_results": {"notes": ["Every transition is moved up by 0.26 eV, which makes the least direct gap 1.40 eV, as in HSE06. The band gap in HSE06 is 1.23 eV, and without phonons nothing is absorbed between the two.", "The transition across r²SCAN+rVV10's least direct gap, at a point near k = (0.02, 0.47, 0.18), is weak: its Kane energy 2|p|²/m is 0.05 eV, as a mean over polarisations (0.07 across c and 0.01 along c). The first transition at that point whose mean Kane energy is 1 eV or more lies 1.27 eV higher. But absorption is strong just above that gap, so the transition across the least direct gap doesn't describe the edge.", "Up to 8 eV, the mean ε₂, smoothed by 0.1 eV, has peaks of 14 at 2.9 eV and 8.3 at 5.4 eV.", "Light of 589 nm lies above the direct gap, so the index there is the real part of a complex one, which we haven't tested and which can change fast with the wavelength. The mean index doesn't rise from 656 nm to 486, where it is 4.05 and 3.46, so it has no Abbe number.", "Sunlight (AM1.5G) offers 38.6 mA/cm² above the band gap of 1.23 eV, of which a film 500 nm thick on a mirror, with no reflection at its front, absorbs 33.0 by direct transitions. With only the radiative loss of a perfect absorber with that gap, a film's efficiency would be 28.3%.", "Spin–orbit coupling, which is left out, narrows the least direct gap by 0.29 eV, and may move the onsets by as much. A solar cell's efficiency could be far from this one."]}, "run_times": {"this_property": ["HSE06 single point with band energies (14 atoms, 32 k-points, bands at 2 k-points): 58 s on 16 vCPUs (Intel Xeon).", "r²SCAN+rVV10 single point with independent-particle optics (14 atoms, 4×4×4 k-mesh, 210 bands, k·p interpolation between the k-points): 2.0 min on 4 vCPUs (AMD EPYC).", "r²SCAN+rVV10 single point with independent-particle optics (14 atoms, 4×4×4 k-mesh, 1 k-point for the optics, 64 empty bands): 65 s on 4 vCPUs (AMD EPYC).", "Together these used 28 vCPU-minutes."]}}